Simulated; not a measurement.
{"formula": "RbTlCu2Se2", "space_group": "Cmcm", "property": "electric field gradients and quadrupole couplings", "method": {"name": "r²SCAN+rVV10", "program": "dft", "known_error": "In our tests on 74 crystals, 83 quadrupole couplings of various elements lay typically 10% from the measured ones, and within 25% four times in five, though small ones can be far off."}, "notes": ["The gradients are for atoms at rest. Vzz is the tensor's principal value of largest size. A coupling is the size of eQVzz/h, for the isotope's tabulated quadrupole moment Q (Stone, IAEA, INDC(NDS)-0833, 2021).", "Spin–orbit coupling is left out, which can move the gradients at and beside Tl. In our tests it moved some heavy elements' by next to nothing, and Bi's in Bi₂Se₃ by over half.", "We haven't compared a gradient at Tl with measurement, so the known error doesn't cover it.", "The remaining notes are on the crystal's structure and ground state.", "r²SCAN+rVV10 puts Cu's and Ag's filled d levels too high, so such a compound's gap is typically 0.6 to 1.1 eV too narrow, and can close.", "With spin–orbit coupling a gap in r²SCAN+rVV10 is usually too narrow, so it needn't be nearer the real one than the gap without."], "caution": "Some of these results are doubtful; see the notes after them.", "structure": {"cell": {"a": 9.271, "b": 13.309, "c": 5.244}, "sites": [["Rb", "4c", 0, 0.1583, 0.25], ["Tl", "4c", 0, 0.6389, 0.25], ["Cu", "8e", 0.2747, 0, 0], ["Se", "8g", 0.2421, 0.3619, 0.25]], "relaxed_in": "r²SCAN+rVV10", "starting_structure": "a calculated one from the Alexandria database"}, "values": {"sites": {"Rb": {"Vzz_1e21_V_per_m2": 2.8, "asymmetry": 0.53, "isotope": "87Rb", "quadrupole_coupling_size_MHz": 9.03, "highest_NQR_line_MHz": 4.72}, "Tl": {"Vzz_1e21_V_per_m2": 10.1, "asymmetry": 0.83}, "Cu": {"Vzz_1e21_V_per_m2": -8.84, "asymmetry": 0.05, "Vzz_axis": "towards a neighbouring Se", "isotope": "63Cu", "quadrupole_coupling_size_MHz": 47.0, "highest_NQR_line_MHz": 23.5}, "Se": {"Vzz_1e21_V_per_m2": -11.2, "asymmetry": 0.71}}}, "ground_state": {"method": "r²SCAN+rVV10", "program": "dft", "energy_above_hull_meV_per_atom": 57, "magnetic_order": "none"}, "notes_on_the_results": {"notes": ["Among the atoms of Cu, Vzz lies along 2 different directions.", "By Löwdin's projections, Cu's d orbitals hold 9.76 electrons, and dxy + dx²−y² − (dxz + dyz)/2 − dz² is +0.14, with z along the axis of Vzz. These counts move charge from anions to cations, so they compare only between sites with like neighbours, and to about 0.03 electron. A positive imbalance makes Vzz more positive, but uneven p orbitals, which aren't counted, often outweigh it.", "Where the asymmetry is near 1, Vzz's sign and axis say little."]}, "run_times": {"this_property": ["r²SCAN+rVV10 single point with electric field gradients (12 atoms, 120 k-points): 35 s on 4 vCPUs (Intel Xeon).", "r²SCAN+rVV10 single point (12 atoms, 120 k-points): 60 s on 4 vCPUs (Intel Xeon).", "Together these used 6.3 vCPU-minutes."]}}